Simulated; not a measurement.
{"material": "amorphous SiO₂/largely crystalline HfO₂ with an oxide layer of 75% Mo and 25% Tc", "family": "dipole layers between amorphous silica and largely crystalline hafnia", "design": {"dopant": "Tc", "codopant": "Mo", "share": 75}, "added_cations_1e14_per_cm2": {"Mo": 5.44, "Tc": 1.81}, "method": "Learned potentials made this structure. NEP89 quenched the two films, and PET-MAD relaxed them, and then, with every mass set to 25 u, melted the middle of the stack at 5000 K, held it at 3200 K for 4.5 ps, cooled it to 1400 K in 9 ps and then to 100 K, and relaxed it. r²SCAN at 500 eV (PAW, Γ point, dipole correction) then relaxed it for up to 12 steps, towards 0.12 eV/Å. Atoms tagged 0 stayed where the potentials put them, and those tagged 2 moved as one body. The undoped stacks' and crystalline oxides' values were calculated beforehand in the DFT code, with the same PAW files. A threshold shift is the vacuum step of a blank, which is the same stack with a layer of HfO₂, less this stack's. In trials with Tc alone, no chain of bonds joined the silica to the hafnia in 8 of 11 cells. The shift of such a cell is that of two separate faces with the oxide between them, and not of a bonded gate stack.", "check_against_measurements": "This method missed its check: for six elements, differences between mean shifts were 0.32 V off, where 0.25 was allowed and predicting no change gives 0.44. That supports a large change's direction, and not its size. The other quantities are unchecked. No measured shift was compared for Mo. No measured shift was compared for Tc.", "limits": "There is no silicon channel, gate metal or fixed charge, and the layer was put at the interface by hand. The potentials have no explicit long-range electrostatics. PET-MAD's energies favour large dipoles more than r²SCAN's do, so it probably exaggerates differences between layers. The slab's free faces can set its gap. The melt's height is fixed by an assumed volume for each oxide, which the added thickness mostly repeats.", "note": "This is one small glass. Its step scatters from glass to glass by 0.6 to 1.2 V, depending on the layer, so only the mean of many is a prediction. A state's shares are as the DFT code divides it among the atoms, and another division would give other shares.", "zero_of_the_shifts": "The blank only adds HfO₂ to HfO₂, which should shift nothing, yet its vacuum step lies 0.26 ± 0.05 V from that of the stack with no layer, for an unknown cause. So the zero of these shifts is unsure by about that much, and those from the blank were mostly more negative than the measured ones.", "r2SCAN": {"vacuum_step_hafnia_less_silica_eV": -0.037, "slab_gap_eV": 1.087, "highest_filled_state_shares": {"Si": 0.0, "O": 0.96, "Hf": 0.04, "Mo": 0.0, "Tc": 0.0}, "lowest_empty_state_shares": {"Si": 0.02, "O": 0.39, "Hf": 0.0, "Mo": 0.56, "Tc": 0.03}, "threshold_shift_V": -2.045, "largest_force_left_eV_per_angstrom": 0.061, "dopants": {"Mo": {"effective_coordination_number": 4.01, "oxygen_bond_angstrom": 1.793, "share_of_its_oxygens_on_Si": 0.24, "share_of_its_oxygens_on_Hf": 0.4}, "Tc": {"effective_coordination_number": 4.09, "oxygen_bond_angstrom": 1.733, "share_of_its_oxygens_on_Si": 0.0, "share_of_its_oxygens_on_Hf": 0.44}}, "Si_O_Si_bridges": 45, "oxygens_on_one_Si": 6, "O_O_bonds": 0}, "structure_from_the_learned_potentials": {"cell_angstrom": [10.5, 10.5, 31.0], "elements": "Si Si Si O O Si O Si O O O O O Si O Si O Si O O O Si O O Si O O O O O Si Si Si O Si Si O Si O O O O Si O Si O O O O O Si Si O O O Si Si O O O Si O O Si O O O O O O O O Hf O O O Hf O O O O O O O O O O O Hf Hf O O O O Hf O Hf Hf Hf Hf Hf O O O O Hf O Hf O Hf Hf O O O O Hf O O Hf O Hf Hf Hf O O Hf Hf O Hf Hf O O O O Hf O O O O O O O O O O O O O O O O O Mo O O Mo Mo O O O O O Tc O Mo O O Mo O Mo O O O O O O Tc", "tags": "100000100111101010100010000011111100110000011010001111111110111101101000122212212212222111111221112121211212122211211122211221112212212111221221111111111111111111111111111111111", "positions_angstrom": [[3.927, 6.288, 11.94], [4.351, 6.326, 8.785], [2.448, 8.462, 7.936], [2.838, 4.144, 6.096], [7.627, 9.33, 5.238], [5.653, 1.527, 7.686], [5.228, 0.69, 8.968], [7.677, 0.293, 5.933], [6.146, 0.677, 6.366], [0.593, 4.36, 13.118], [5.324, 5.569, 12.467], [3.932, 6.346, 10.332], [3.798, 7.766, 12.582], [7.079, 5.138, 6.039], [7.895, 9.305, 11.607], [1.261, 4.443, 6.346], [1.345, 3.892, 10.526], [0.442, 7.311, 6.287], [4.558, 9.343, 10.686], [1.574, 8.473, 6.553], [0.241, 3.421, 5.545], [9.214, 2.897, 5.861], [8.766, 5.114, 12.174], [8.537, 1.519, 5.202], [8.112, 7.9, 5.869], [5.745, 7.101, 8.627], [7.882, 7.853, 7.49], [10.353, 6.924, 7.738], [9.338, 4.13, 9.74], [10.066, 0.158, 11.759], [0.095, 7.58, 9.235], [9.05, 9.99, 10.648], [8.228, 4.896, 10.659], [0.323, 6.194, 10.049], [7.291, 6.694, 8.479], [4.309, 4.074, 6.775], [3.496, 0.039, 12.744], [7.439, 9.424, 13.213], [3.362, 9.729, 8.284], [4.557, 2.524, 7.087], [8.149, 4.062, 5.477], [8.451, 0.153, 7.351], [8.473, 1.536, 8.219], [9.57, 8.694, 9.803], [4.003, 10.398, 9.593], [7.405, 5.312, 7.63], [1.483, 8.396, 9.225], [3.285, 7.091, 7.851], [7.002, 2.208, 8.289], [9.685, 7.836, 5.434], [4.431, 9.252, 12.314], [9.507, 4.104, 13.216], [7.904, 6.331, 9.937], [2.815, 5.199, 12.329], [9.275, 2.588, 12.666], [9.496, 1.028, 13.003], [3.354, 1.416, 11.89], [8.782, 0.815, 9.692], [2.32, 2.504, 12.456], [4.376, 4.826, 8.209], [1.766, 3.998, 12.088], [4.821, 2.235, 11.837], [6.824, 4.03, 10.893], [0.38, 4.651, 9.472], [0.984, 4.418, 7.966], [3.036, 0.963, 10.363], [4.44, 1.173, 15.416], [9.368, 2.627, 7.459], [0.097, 0.944, 14.216], [7.318, 6.586, 5.304], [1.026, 5.926, 5.708], [5.529, 4.662, 5.849], [4.103, 1.22, 20.335], [3.86, 6.404, 23.975], [6.347, 1.158, 25.734], [3.86, 9.904, 23.977], [4.061, 4.728, 20.456], [6.389, 6.404, 23.778], [1.142, 6.4, 23.799], [10.435, 8.236, 22.11], [6.346, 4.655, 25.732], [3.547, 1.15, 25.795], [0.03, 6.47, 20.178], [8.787, 8.152, 25.798], [1.101, 4.651, 25.755], [6.347, 8.161, 25.728], [9.116, 2.897, 23.983], [10.434, 4.584, 22.074], [1.272, 9.922, 21.701], [6.576, 9.875, 21.688], [5.266, 1.162, 22.152], [8.209, 2.87, 19.937], [6.702, 6.831, 16.798], [6.389, 9.911, 23.774], [2.398, 6.401, 25.378], [5.305, 2.924, 20.246], [1.421, 6.38, 21.655], [6.658, 2.941, 21.712], [10.234, 1.149, 24.278], [1.647, 2.87, 18.26], [7.64, 9.902, 25.362], [7.965, 9.874, 19.98], [1.143, 9.902, 23.797], [9.157, 0.889, 18.218], [8.743, 4.701, 17.968], [2.398, 2.9, 25.378], [2.596, 1.184, 21.639], [10.231, 4.649, 24.28], [7.789, 8.205, 21.807], [7.639, 6.402, 25.365], [2.398, 9.901, 25.379], [9.116, 9.9, 23.981], [2.503, 8.166, 21.922], [2.503, 4.565, 21.868], [6.391, 2.9, 23.775], [1.278, 2.88, 21.527], [5.256, 8.161, 22.154], [0.446, 3.732, 19.711], [7.639, 2.898, 25.364], [3.547, 8.151, 25.794], [4.978, 4.654, 24.259], [9.273, 4.79, 20.275], [6.734, 6.417, 21.682], [1.144, 2.895, 23.796], [3.862, 2.902, 23.979], [9.235, 8.107, 20.291], [4.018, 8.067, 20.484], [0.288, 9.486, 19.891], [4.977, 8.155, 24.256], [4.979, 1.154, 24.258], [5.815, 9.425, 13.098], [1.102, 8.153, 25.755], [8.785, 4.648, 25.796], [9.079, 4.369, 14.757], [10.232, 8.152, 24.28], [6.52, 1.214, 18.62], [0.117, 1.16, 22.144], [5.346, 6.447, 20.29], [1.103, 1.153, 25.755], [8.789, 1.148, 25.797], [5.268, 4.666, 22.145], [9.117, 6.401, 23.986], [3.546, 4.653, 25.793], [4.538, 5.04, 18.31], [6.901, 3.335, 13.521], [8.1, 0.398, 13.563], [5.89, 3.25, 16.403], [2.875, 3.073, 19.862], [8.695, 8.21, 18.086], [4.412, 3.621, 14.044], [3.109, 3.259, 16.68], [4.288, 7.91, 18.295], [4.914, 6.52, 17.39], [6.744, 9.528, 16.787], [3.098, 1.019, 18.378], [9.985, 0.874, 15.965], [1.632, 10.34, 18.636], [8.052, 6.432, 20.068], [8.809, 2.089, 16.031], [7.802, 4.618, 21.766], [7.823, 8.414, 14.43], [0.71, 4.296, 16.924], [7.985, 1.129, 19.414], [9.662, 6.643, 16.209], [7.878, 8.333, 16.514], [0.792, 1.366, 19.376], [9.366, 9.737, 16.09], [9.622, 4.95, 16.479], [7.667, 1.154, 21.447], [5.736, 3.744, 12.414], [2.834, 6.381, 20.164], [2.722, 9.697, 20.014], [1.352, 9.281, 17.351], [4.039, 6.394, 15.951], [5.177, 9.913, 20.246], [0.958, 1.36, 16.899], [4.453, 2.83, 15.648]]}, "structure_after_r2SCAN": {"cell_angstrom": [10.5, 10.5, 31.0], "elements": "Si Si Si O O Si O Si O O O O O Si O Si O Si O O O Si O O Si O O O O O Si Si Si O Si Si O Si O O O O Si O Si O O O O O Si Si O O O Si Si O O O Si O O Si O O O O O O O O Hf O O O Hf O O O O O O O O O O O Hf Hf O O O O Hf O Hf Hf Hf Hf Hf O O O O Hf O Hf O Hf Hf O O O O Hf O O Hf O Hf Hf Hf O O Hf Hf O Hf Hf O O O O Hf O O O O O O O O O O O O O O O O O Mo O O Mo Mo O O O O O Tc O Mo O O Mo O Mo O O O O O O Tc", "tags": "100000100111101010100010000011111100110000011010001111111110111101101000122212212212222111111221112121211212122211211122211221112212212111221221111111111111111111111111111111111", "positions_angstrom": [[4.008, 6.318, 11.931], [4.351, 6.326, 8.785], [2.448, 8.462, 7.936], [2.838, 4.144, 6.096], [7.627, 9.33, 5.238], [5.653, 1.527, 7.686], [5.23, 0.691, 8.962], [7.677, 0.293, 5.933], [6.146, 0.677, 6.366], [0.648, 4.428, 13.079], [5.429, 5.587, 12.335], [3.917, 6.374, 10.321], [3.899, 7.792, 12.585], [7.079, 5.138, 6.039], [7.921, 9.338, 11.508], [1.261, 4.443, 6.346], [1.427, 3.938, 10.516], [0.442, 7.311, 6.287], [4.569, 9.361, 10.674], [1.574, 8.473, 6.553], [0.241, 3.421, 5.545], [9.214, 2.897, 5.861], [8.808, 5.146, 12.093], [8.537, 1.519, 5.202], [8.112, 7.9, 5.869], [5.745, 7.101, 8.627], [7.882, 7.853, 7.49], [10.353, 6.924, 7.738], [9.392, 4.13, 9.698], [10.153, 0.153, 11.649], [0.106, 7.581, 9.227], [9.091, 10.007, 10.584], [8.275, 4.908, 10.59], [0.345, 6.207, 10.048], [7.291, 6.694, 8.479], [4.309, 4.074, 6.775], [3.551, 0.088, 12.728], [7.51, 9.512, 13.108], [3.362, 9.729, 8.284], [4.557, 2.524, 7.087], [8.149, 4.062, 5.477], [8.451, 0.153, 7.351], [8.473, 1.536, 8.219], [9.582, 8.715, 9.727], [4.0, 10.406, 9.588], [7.405, 5.312, 7.63], [1.495, 8.39, 9.226], [3.285, 7.091, 7.851], [7.002, 2.208, 8.289], [9.685, 7.836, 5.434], [4.483, 9.296, 12.308], [9.561, 4.14, 13.124], [7.958, 6.36, 9.907], [2.894, 5.239, 12.343], [9.396, 2.633, 12.533], [9.619, 1.068, 12.881], [3.398, 1.452, 11.859], [8.805, 0.849, 9.672], [2.39, 2.553, 12.443], [4.376, 4.826, 8.209], [1.842, 4.049, 12.084], [4.862, 2.262, 11.729], [6.881, 4.04, 10.747], [0.426, 4.666, 9.477], [0.984, 4.418, 7.966], [3.034, 0.975, 10.346], [4.795, 1.315, 15.33], [9.368, 2.627, 7.459], [0.27, 0.996, 14.028], [7.318, 6.586, 5.304], [1.026, 5.926, 5.708], [5.529, 4.662, 5.849], [4.338, 1.468, 20.022], [4.107, 6.678, 23.641], [6.594, 1.431, 25.4], [4.107, 10.177, 23.643], [4.271, 4.987, 20.13], [6.636, 6.678, 23.444], [1.389, 6.674, 23.464], [10.687, 8.508, 21.78], [6.593, 4.929, 25.398], [3.795, 1.424, 25.461], [0.275, 6.73, 19.862], [9.034, 8.425, 25.464], [1.349, 4.924, 25.421], [6.594, 8.434, 25.394], [9.363, 3.171, 23.649], [10.676, 4.864, 21.759], [1.516, 10.199, 21.366], [6.822, 10.127, 21.356], [5.513, 1.432, 21.805], [8.471, 3.135, 19.59], [6.87, 7.002, 16.6], [6.636, 10.185, 23.44], [2.646, 6.675, 25.044], [5.53, 3.197, 19.904], [1.663, 6.65, 21.341], [6.873, 3.216, 21.379], [10.481, 1.422, 23.944], [1.827, 3.134, 17.988], [7.887, 10.176, 25.028], [8.23, 10.132, 19.681], [1.39, 10.176, 23.463], [9.425, 1.102, 17.908], [8.95, 4.979, 17.715], [2.645, 3.173, 25.044], [2.846, 1.458, 21.35], [10.478, 4.922, 23.946], [8.026, 8.464, 21.504], [7.887, 6.675, 25.031], [2.646, 10.175, 25.044], [9.363, 10.173, 23.647], [2.749, 8.443, 21.599], [2.738, 4.826, 21.536], [6.638, 3.174, 23.441], [1.519, 3.123, 21.218], [5.5, 8.416, 21.803], [0.66, 4.003, 19.399], [7.886, 3.172, 25.03], [3.794, 8.425, 25.46], [5.225, 4.927, 23.925], [9.51, 5.067, 20.008], [6.945, 6.686, 21.342], [1.391, 3.169, 23.462], [4.109, 3.176, 23.645], [9.489, 8.361, 20.007], [4.238, 8.345, 20.152], [0.56, 9.713, 19.531], [5.224, 8.429, 23.922], [5.226, 1.427, 23.924], [5.884, 9.528, 13.039], [1.35, 8.426, 25.421], [9.033, 4.922, 25.462], [9.101, 4.475, 14.635], [10.479, 8.425, 23.946], [6.782, 1.462, 18.356], [0.345, 1.428, 21.803], [5.581, 6.711, 19.901], [1.35, 1.426, 25.421], [9.036, 1.421, 25.463], [5.503, 4.948, 21.797], [9.364, 6.674, 23.652], [3.793, 4.926, 25.459], [4.605, 5.283, 17.98], [7.029, 3.308, 13.336], [8.197, 0.478, 13.408], [6.131, 3.512, 16.231], [3.095, 3.306, 19.544], [8.909, 8.377, 17.851], [4.558, 3.715, 13.895], [3.339, 3.435, 16.452], [4.415, 8.178, 17.954], [5.051, 6.765, 17.102], [6.921, 9.706, 16.608], [3.372, 1.214, 18.034], [10.156, 0.988, 15.795], [1.877, 10.618, 18.298], [8.298, 6.695, 19.783], [8.928, 2.138, 15.698], [8.024, 4.874, 21.455], [7.948, 8.485, 14.271], [0.908, 4.538, 16.614], [8.261, 1.392, 19.124], [9.855, 6.876, 15.89], [8.037, 8.498, 16.322], [1.064, 1.623, 19.126], [9.533, 9.849, 15.863], [9.81, 5.198, 16.228], [7.897, 1.431, 21.115], [5.82, 3.748, 12.288], [3.06, 6.655, 19.856], [2.972, 10.003, 19.715], [1.596, 9.592, 16.976], [4.254, 6.642, 15.616], [5.434, 10.17, 19.906], [1.146, 1.626, 16.646], [4.718, 2.974, 15.513]]}, "run_times": ["melt and quench of 2 cells with the learned potential PET-MAD, 64 runs (177 atoms): 2,484 to 8,202 s each on 4 vCPUs (AMD EPYC, Intel Xeon).", "r²SCAN relaxation, 128 runs (177 atoms): 149 to 1,150 s each on 16 vCPUs (AMD EPYC, Intel Xeon).", "HSE06 single point, 4 runs (177 atoms): 838 to 1,922 s each on 16 vCPUs (AMD EPYC, Intel Xeon)."]}